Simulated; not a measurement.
{"formula": "Y3Rh2", "space_group": "P4/mbm", "property": "orbital make-up of the electronic states", "method": {"name": "r²SCAN, with Löwdin's projections of the states", "program": "our DFT code", "known_error": "In our tests on 61 crystals, our DFT code and VASP agreed within 0.05 eV on a centre and 1 point on a share nine times in ten, but another choice of orbitals often changes a share by 10 to 60% of itself, and typically moves a centre by 0.1 eV, or by 0.3 for an early metal's d and 0.7 for a metal's p."}, "notes": ["Our DFT code projects the states on free atoms' orbitals, made orthogonal by Löwdin's method, and our own script averages over energy, so counts and shares are approximate.", "A shell's centre is the mean energy of the middle 80% of its filled states, over all its element's atoms, and its marks are the means around their 10% and 90% points. Its count includes its share of the bonds, so a formally empty shell has one too.", "Energies are from the Fermi level, and states are counted down to −12 eV, or −17 for Y 4d. A shell may have gaps between its marks, so its centre is a mean and needn't be a level. Weight in a distant band can pull a mark far out, and the centre too.", "Densities of states are of both spins, and are converged to about 5%, except beside narrow peaks and in dips. Those at the Fermi level are averaged over about 0.1 eV, so beside a steep edge they take in its tail.", "The rest of the states lies in shells that aren't named, such as most elements' outer s, or in no orbital, as between the atoms. Most metals' empty p shells aren't projected on, so their neighbours' counts and shares take in part of that weight.", "The d shell of Y is wide enough to take in part of the neighbours' states, so its weight in the filled states and at the Fermi level can be too high."], "caution": "The crystal's structure or ground state is in some doubt; see the notes after the results.", "structure": {"cell": {"a": 7.541, "c": 4.011}, "sites": [["Y", "2a", 0, 0, 0], ["Y", "4h", 0.1617, 0.6617, 0.5], ["Rh", "4g", 0.3617, 0.8617, 0]], "relaxed_in": "r²SCAN", "starting_structure": "a calculated one from the Open Quantum Materials Database"}, "values": {"filled_shells": {"Y 4d": {"electrons_per_atom": 1.9, "centre_eV": -2.09, "lower_mark_eV": -3.3, "upper_mark_eV": -0.4}, "Rh 4d": {"electrons_per_atom": 8.5, "centre_eV": -2.34, "lower_mark_eV": -3.2, "upper_mark_eV": -1.3}}, "states_at_the_fermi_level_per_eV_per_atom": 0.58, "mean_states_per_eV_per_atom_in_ranges_from_the_fermi_level": {"−1.5 to 0 eV": 0.67, "−0.3 to 0 eV": 0.53, "0 to 0.3 eV": 0.49, "0 to 1.5 eV": 1.06}, "shares_at_the_fermi_level_percent": {"Y 4d": 60, "Rh 4d": 19, "the rest": 21}, "states_at_the_fermi_level_per_eV_per_atom_of_its_element": {"Y 4d": 0.59, "Rh 4d": 0.27}}, "ground_state": {"method": "r²SCAN", "program": "our DFT code", "energy_above_hull_meV_per_atom": 50, "magnetic_order": "none"}, "notes_on_the_results": {"notes": ["Within 1.5 eV of the Fermi level the density of states, per eV and atom and averaged over about 0.1 eV, is highest (1.99) at +1.00 eV. It stays above half of that from +0.78 to +1.43 eV. Within 1.5 eV of the Fermi level it is lowest (0.33) at −0.35 eV.", "The remaining notes are on the crystal's structure and ground state.", "Another structure of this formula, one built by analogy with a form of Sm₃Rh₂, in space group R-3, lies 43 meV per atom below the crystal.", "Another structure of this formula, one from the Materials Project in space group I4/mcm, lies 40 meV per atom below the crystal."]}, "run_times": {"this_property": ["Our DFT code, r²SCAN single point with density of states (10 atoms, 225 k-points, 1,296-point k-mesh for the density of states): 20 s on 16 vCPUs (Intel Xeon)."]}}